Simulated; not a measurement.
{"title": "Ru dissolved in Rh", "series": ["Guests in Rh, on the host's site", "Ru in elemental metals, on the host's site"], "method": "Plane-wave PAW DFT in our DFT code, in a neutral periodic cell of the ideal crystal, of fixed size, at 0 K, with no zero-point energy or spin–orbit coupling. The learned potential PET-OMat-S 1.0 proposed starting structures, and gives none of the values. r²SCAN relaxed them with quicker settings: a 2×2×2 k-mesh, a smearing of 0.2 eV, coarser grids, larger cores for a host's late metals, and plane waves that fade out around 390 eV. r²SCAN's energies are single points at those structures, on a 6×6×6 mesh (interpolated from a coarser one) with that cutoff at 450 eV and a search for lower electronic and magnetic states, and are extrapolated from a smearing of 0.1 eV to none. PBEsol, RPBE and optB86b-vdW gave single points on the coarse mesh, with spin only where r²SCAN has moments and with those structures stretched to each one's own lattice, and take r²SCAN's correction for the mesh.", "definitions": "A solution energy is that of putting one guest atom in the crystal, and is positive where that costs energy. The guest comes from hexagonal close-packed Ru. A removed host atom joins the host. A relaxation volume is by how much the defect would swell a free crystal, from the cell's pressure. The strain energy is roughly what that swelling would take off the solution energy, and hasn't been taken off. A route's highest saddle includes the making of any vacancy, and so is its activation energy in equilibrium, along its easiest direction. Routes and sites that aren't listed aren't compared, and may be lower.", "known_errors": "These solution energies haven't been checked against measurements. In metals, solutes' activation energies by vacancies were on average 6% off the measured ones, and their differences 74%. That misses our mark for the differences. In tests, a final mesh 1.6 times as dense moved 9 solution energies by 0.03 eV on average (0.9% of their size, and 0.06 eV at most). Cells of twice the size moved 15 solution energies by 0.05 eV on average (1.4% of their size, and 0.19 eV at most). VASP in our DFT code's place moved 9 solution energies by 0.01 eV on average (0.3% of their size, and 0.03 eV at most).", "host": {"name": "Rh", "structure": "face-centred cubic", "space_group": "Fm-3m (225)", "r²SCAN lattice constants, Å": [3.801, 3.801, 3.801], "r²SCAN bulk modulus, GPa": 280, "supercell": "108 sites, at least 11.4 Å from their images"}, "sites": {"on the Rh site": {"solution energy, eV": {"r²SCAN": 0.04, "PBEsol": 0.04, "RPBE": 0.06, "optB86b-vdW": 0.05}, "agreement": "r²SCAN, PBEsol, RPBE and optB86b-vdW put it from 0.04 to 0.06 eV.", "in r²SCAN": {"guest's nearest atoms' distances, Å": {"Rh": [2.67, 2.67, 2.67, 2.67, 2.67, 2.67, 2.67, 2.67, 2.67, 2.67, 2.67, 2.68]}, "guest's Bader charge, e": 0.25, "guest's Bader volume, Å³": 13.3, "guest's moment, μB": 0.0, "relaxation volume, Å³": -0.2, "those distances in the perfect crystal, Å": {"Rh": [2.69, 2.69, 2.69, 2.69, 2.69, 2.69, 2.69, 2.69, 2.69, 2.69, 2.69, 2.69]}, "guest's distance from the site, Å": 0.0, "largest move of a host atom, Å": 0.02, "strain energy of the fixed cell, eV": 0.0, "atoms around the guest (x y z from it, Å)": "Rh -1.89 -1.89 0.00; Rh -1.89 0.00 1.89; Rh -1.89 0.00 -1.89; Rh 0.00 1.89 1.89; Rh 0.00 -1.89 -1.89; Rh 0.00 -1.89 1.89; Rh 0.00 1.89 -1.89; Rh 1.89 -1.89 0.00; Rh -1.89 1.89 0.00; Rh 1.89 0.00 1.89; Rh 1.89 0.00 -1.89; Rh 1.89 1.89 0.00"}}}, "compared": {"each route's highest saddle over the guest on its lowest site, eV": {"by vacancies": {"r²SCAN": 3.93, "PBEsol": 4.55, "RPBE": 3.76, "optB86b-vdW": 4.24}}}, "run_times": ["r²SCAN relaxation of the perfect supercell, in our DFT code (108 atoms): 53 s on 16 vCPUs (AMD EPYC).", "r²SCAN single points at the full cutoff, on the fine mesh with a search for lower electronic states, and on the coarse mesh, in our DFT code, 2 runs (108 atoms): 690 to 725 s each on 16 vCPUs (AMD EPYC).", "single points in PBEsol, RPBE, optB86b-vdW, in our DFT code, 2 runs (108 atoms): 174 to 228 s each on 8 vCPUs (AMD EPYC).", "relaxations of a reference crystal or molecule in each functional, in our DFT code, 4 runs (1 to 2 atoms): 6 to 13 s each on 8 vCPUs (AMD EPYC).", "a search for single sites' forms with the learned potential PET-OMat-S 1.0, which only proposes structures (108 atoms): 29 s on 4 vCPUs (AMD EPYC).", "r²SCAN relaxations of one site, in our DFT code (108 atoms): 124 s on 8 vCPUs (AMD EPYC)."]}